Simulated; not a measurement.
{"formula": "Sr2SiSe4", "space_group": "Pnma", "property": "electric field gradients and quadrupole couplings", "method": {"name": "r²SCAN+rVV10", "program": "dft", "known_error": "In our tests on 74 crystals, 83 quadrupole couplings of various elements lay typically 10% from the measured ones, and within 25% four times in five, though small ones can be far off."}, "notes": ["The gradients are for atoms at rest. Vzz is the tensor's principal value of largest size. A coupling is the size of eQVzz/h, for the isotope's tabulated quadrupole moment Q (Stone, IAEA, INDC(NDS)-0833, 2021). A site's number counts its element's sites in the structure's order.", "The remaining notes are on the crystal's structure and ground state.", "The gap in r²SCAN+rVV10 is typically 20 to 30% too narrow, by our tests."], "structure": {"cell": {"a": 14.373, "b": 9.126, "c": 6.688}, "sites": [["Sr", "4a", 0, 0, 0], ["Sr", "4c", 0.2228, 0.25, 0.463], ["Si", "4c", 0.4043, 0.25, 0.8998], ["Se", "4c", 0.0522, 0.25, 0.726], ["Se", "4c", 0.4117, 0.25, 0.2377], ["Se", "8d", 0.1734, 0.553, 0.2711]], "relaxed_in": "r²SCAN+rVV10", "starting_structure": "a guess, made by putting other elements into another crystal's structure, and relaxing or resizing it with learned potentials"}, "values": {"sites": {"Sr1": {"Vzz_1e21_V_per_m2": -4.38, "asymmetry": 0.13, "Vzz_axis": "at 24° to its shortest bond (to Se)", "isotope": "87Sr", "quadrupole_coupling_size_MHz": 32.3, "highest_NQR_line_MHz": 5.38}, "Sr2": {"Vzz_1e21_V_per_m2": 3.85, "asymmetry": 0.11, "Vzz_axis": "at 79° to its shortest bond (to Se)", "isotope": "87Sr", "quadrupole_coupling_size_MHz": 28.4, "highest_NQR_line_MHz": 4.73}, "Si": {"Vzz_1e21_V_per_m2": -0.38, "asymmetry": 0.35}, "Se1": {"Vzz_1e21_V_per_m2": 27.8, "asymmetry": 0.09}, "Se2": {"Vzz_1e21_V_per_m2": 28.1, "asymmetry": 0.09}, "Se3": {"Vzz_1e21_V_per_m2": 27.8, "asymmetry": 0.03}}}, "ground_state": {"method": "r²SCAN+rVV10", "program": "dft", "energy_above_hull_meV_per_atom": 40, "magnetic_order": "none"}, "notes_on_the_results": {"notes": ["The remaining notes are on the crystal's structure and ground state.", "The crystal lies 40 meV per atom above another structure of this formula, one from our own calculations in space group P2_1."]}, "run_times": {"this_property": ["r²SCAN+rVV10 single point with electric field gradients (28 atoms, 48 k-points): 13 s on 16 vCPUs (AMD EPYC)."]}}